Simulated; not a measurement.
{"formula": "YNi2Ir3", "space_group": "P6/mmm", "property": "Mössbauer parameters", "of": {"nucleus": "193Ir"}, "method": {"name": "r²SCAN", "program": "dft", "known_error": "These runs use's own PAW data, which differ from the ground state's."}, "notes": ["Spin–orbit coupling is left out, which can move the gradients at and beside Ir. In our tests it moved some heavy elements' by next to nothing, and Bi's in Bi₂Se₃ by over half."], "values": {"sites": {"Ir": {"isomer_shift_mm_per_s": 1.37, "quadrupole_splitting_mm_per_s": -2.88, "Vzz_1e21_V_per_m2": -18.6, "asymmetry": 0.13, "Vzz_axis": "at right angles to c"}}}, "structure": {"cell": {"a": 5.186, "c": 4.018}, "sites": [["Y", "1a", 0, 0, 0], ["Ni", "2c", "1/3", "2/3", 0], ["Ir", "3g", 0.5, 0, 0.5]], "relaxed_in": "r²SCAN", "starting_structure": "a calculated one, made by putting other elements into a structure from the Materials Project or the Crystallography Open Database and relaxing it with the learned potential PET-OMat"}, "ground_state": {"method": "r²SCAN", "program": "dft", "energy_above_hull_meV_per_atom": 11, "magnetic_order": "none"}, "notes_on_the_results": {"notes": ["The parameters are for atoms at rest. Velocities are for the γ ray of 73 keV. The splitting has the sign of eQVzz, for the ground level's tabulated quadrupole moment Q of +751 mb (Stone, IAEA, INDC(NDS)-0833, 2021).", "By Löwdin's projections in the DFT code, Ir's d orbitals hold 7.99 electrons, and dxy + dx²−y² − (dxz + dyz)/2 − dz² is +0.26, with z along the axis of Vzz. These counts move charge from anions to cations, so they compare only between sites with like neighbours, and to about 0.03 electron. A positive imbalance makes Vzz more positive, but uneven p orbitals, which aren't counted, often outweigh it.", "The isomer shift is against Ir metal, from the density at the nucleus by a straight line that is fitted to the measured shifts of 7 sites. So few sites make the known error itself unsure, and five of them are complex ions, which we calculated in salts of our own choice."]}, "run_times": {"this_property": ["r²SCAN single point with electric field gradients (6 atoms, 5,120 k-points): 73 s on 4 vCPUs (Intel Xeon).", "r²SCAN single point with electric field gradients on a coarser k-mesh as a check (6 atoms, 2,304 k-points): 13 s on 4 vCPUs (Intel Xeon).", "r²SCAN single point (6 atoms, 1,200 k-points): 14 s on 4 vCPUs (AMD EPYC).", "Together these used 6.7 vCPU-minutes."]}}